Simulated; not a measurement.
{"formula": "Pd2Ag5Au4", "space_group": "P2/m", "property": "plasma frequency and Fermi velocity", "method": {"name": "r²SCAN", "program": "The DFT code and BoltzTraP2 26.3.1", "known_error": "In our tests on 28 metals, its plasma frequencies missed the measured ones by 13% in the median and were mostly too high, most of all in the magnets Fe and FeSn, at 1.7 and 2.6 times the measured."}, "notes": ["BoltzTraP2 interpolated the bands from 2150 irreducible k-points. The sums over the Fermi surface are at 300 K, without spin–orbit coupling. The plasma frequency is Drude's, unscreened. All electrons are taken to have one mean free path λ, which isn't calculated. Correlations that make electrons heavier are left out."], "structure": {"cell": {"a": 7.294, "b": 2.821, "c": 9.286, "beta": 94.58}, "sites": [["Pd", "2m", 0.4309, 0, 0.3624], ["Ag", "1a", 0, 0, 0], ["Ag", "2m", 0.0557, 0, 0.3079], ["Ag", "2m", 0.3155, 0, 0.8426], ["Au", "2n", 0.2309, 0.5, 0.5664], ["Au", "2n", 0.3179, 0.5, 0.1132]], "relaxed_in": "r²SCAN", "starting_structure": "a calculated one from the Alexandria database"}, "values": {"plasma_frequency_eV": 5.92, "rms_fermi_velocity_1e5_m_per_s": 8.89, "resistivity_times_mean_free_path_1e-16_ohm_m2": 12.8, "lowest_plasma_frequency_eV": 4.4, "highest_plasma_frequency_eV": 7.69, "resistivity_times_mean_free_path_along_best_axis_1e-16_ohm_m2": 7.49, "resistivity_times_mean_free_path_along_worst_axis_1e-16_ohm_m2": 23.3}, "ground_state": {"method": "r²SCAN", "program": "dft", "energy_above_hull_meV_per_atom": 61, "magnetic_order": "none"}, "notes_on_the_results": {"notes": ["The plasma frequency is 7.69 eV along b, 5.16 at 13° from the normal to the ab plane and 4.40 at 13° from a, with a root mean square of 5.92. On their own k-mesh, these sums have 0.29 states per eV and atom at the Fermi level.", "The resistivity times λ is 7.49 × 10⁻¹⁶ Ω m² along b, 17.3 at 13° from the normal to the ab plane and 23.3 at 13° from a, with a harmonic mean of 12.8."]}, "run_times": {"this_property": ["r²SCAN single point with band energies, 9 runs (11 atoms, 240 k-points): from 12 s (bands at 112 k-points) to 56 s (bands at 765 k-points) on 16 vCPUs, summing to 4.3 min.", "BoltzTraP2, band interpolation and Boltzmann transport, 4 runs (11 atoms, 9 bands): from 12 s (112 irreducible k-points) to 27 s (2,150 irreducible k-points) on 4 vCPUs (Intel Xeon), summing to 67 s.", "Together these used 73 vCPU-minutes."]}}